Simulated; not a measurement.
{"formula": "Cu2CdSiSe4", "space_group": "Pmn2_1", "property": "electronic permittivity and Born charges", "method": {"name": "HSE06 perturbation theory, with the ions held, on the structure from r²SCAN", "program": "dft", "known_error": "In our tests of HSE06 on 19 crystals without moments, the electronic permittivity was typically 2% from the measured one, and at worst 35% too low."}, "notes": ["The structure's stability wasn't tested in HSE06.", "The remaining notes are on the crystal's structure and ground state.", "r²SCAN puts Cu's and Ag's filled d levels too high, so such a compound's gap is typically 0.6 to 1.1 eV too narrow, and can close."], "caution": "Some of these results are doubtful; see the notes after them.", "values": {"electronic_permittivity": null, "refractive_index": null, "principal_refractive_indices": null, "birefringence": null, "reflectance_below_the_gap": null, "electronic_polarisability_Å3_per_formula_unit": null, "electronic_permittivity_tensor": null, "born_charges_e": null}, "structure": {"cell": {"a": 8.015, "b": 6.81, "c": 6.569}, "sites": [["Cu", "4b", 0.2522, 0.1757, 0], ["Cd", "2a", 0, 0.6513, 0.0053], ["Si", "2a", 0, 0.3217, 0.5074], ["Se", "2a", 0, 0.2924, 0.1577], ["Se", "2a", 0, 0.6473, 0.6004], ["Se", "4b", 0.2277, 0.1571, 0.635]], "relaxed_in": "r²SCAN", "starting_structure": "a calculated one from the Materials Project"}, "ground_state": {"method": "r²SCAN", "program": "dft", "energy_above_hull_meV_per_atom": 0, "magnetic_order": "none"}, "notes_on_the_results": {"notes": ["The numbers that follow are only as calculated, and are too unsure to count as results. The response to a field didn't converge with the k-points of our usual mesh, and no finer one was run.", "Electronic permittivity ε∞, with the ions held: 6.65 along a, 6.75 along b and 6.97 along c, with a mean of 6.79. Well below the gap and above the vibrations, the mean gives a refractive index of 2.606, and the birefringence is 0.062.", "Born charges in e, as means over directions: Cu +0.89, Cd +2.31 (principal values +2.01, +2.41 and +2.52), Si +2.54, Se1 −1.65 (principal values −2.40, −1.50 and −1.04), Se2 −1.67 (principal values −2.39, −1.58 and −1.04), Se3 −1.66 (principal values −2.38, −1.42 and −1.18).", "Where the gap without exact exchange is narrow or closed, as it is here, HSE06's electronic permittivity can be far off."]}, "run_times": {"this_property": ["HSE06 single point (16 atoms, 24 k-points): 1.9 min on 16 vCPUs (AMD EPYC).", "HSE06 DFPT permittivity and Born charges with their ground state (16 atoms, 24 k-points): 25 min on 16 vCPUs (AMD EPYC).", "Together these used 7.2 vCPU-hours."]}}